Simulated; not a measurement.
{"formula": "Ba2CoMnAl2F14", "space_group": "C2/c", "property": "orbital make-up of the electronic states", "method": {"name": "r²SCAN+U (U = 2.3 eV on Co and 1.7 eV on Mn), with Löwdin's projections of the states", "program": "our DFT code", "known_error": "In our tests on eleven compounds of Cr to Ni, VASP's U, which acts on other orbitals than our DFT code's, gave the d states 1 to 9 points more of the valence edge, in one made the lowest empty state another band's, and moved the d states' centre up by up to 0.4 eV and the anion's p down by up to 0.6 in the five where those were compared, while another choice of orbitals often changes a share by 10 to 60% of itself."}, "notes": ["Our DFT code projects the states on free atoms' orbitals, made orthogonal by Löwdin's method, and our own script averages over energy, so counts and shares are approximate.", "A shell's centre is the mean energy of the middle 80% of its filled states, over all its element's atoms, and its marks are the means around their 10% and 90% points. Its count includes its share of the bonds, so a formally empty shell has one too.", "What a shell has below the lowest energy that is counted, as in the 2s bands of N, O and F, is left out, so its count can be short.", "Energies are from the valence-band top, and states are counted down to −12 eV, or −17 for Ba 5p. A shell may have gaps between its marks, so its centre is a mean and needn't be a level. Weight in a distant band can pull a mark far out, and the centre too.", "The U lowers the filled states of the shell that it acts on and raises the empty ones, so these figures depend on its size.", "The shares of the highest filled and the lowest empty state are means over any states that are degenerate with them. Those within 0.3 eV can differ, since a flatter band nearby can outweigh that state.", "The rest of the states lies in shells that aren't named, such as most elements' outer s, or in no orbital, as between the atoms. Most metals' empty p shells aren't projected on, so their neighbours' counts and shares take in part of that weight.", "The empty d shell of Ba is projected on for the shares, and not for the counts.", "The d shell of Ba is wide enough to take in part of the neighbours' states, so its weight in the filled states can be too high.", "These states are calculated without spin–orbit coupling, which would split Ba 5p.", "The remaining notes are on the crystal's structure and ground state.", "In our tests on five chlorides and bromides, the gap in r²SCAN with a U was up to 1.5 eV too narrow. We have tested no fluoride, whose gap may be several eV too narrow.", "r²SCAN+U can choose the wrong magnetic order, or give one to a crystal that really has none."], "caution": "The crystal's structure or ground state is in some doubt; see the notes after the results.", "values": {"filled_shells": {"Ba 5p": {"electrons_per_atom": 5.9, "centre_eV": -10.67, "lower_mark_eV": -10.8, "upper_mark_eV": -9.5}, "Co 3d": {"electrons_per_atom": 7.1, "centre_eV": -2.12, "lower_mark_eV": -5.3, "upper_mark_eV": -0.1}, "Mn 3d": {"electrons_per_atom": 5.1, "centre_eV": -1.63, "lower_mark_eV": -4.5, "upper_mark_eV": -0.4}, "Al 3p": {"electrons_per_atom": 0.5, "centre_eV": -5.35, "lower_mark_eV": -7.0, "upper_mark_eV": -4.0}, "F 2p": {"electrons_per_atom": 5.7, "centre_eV": -3.96, "lower_mark_eV": -5.8, "upper_mark_eV": -2.6}}, "shares_within_0.3_eV_of_the_valence_band_top_percent": {"Co 3d": 75, "F 2p": 15, "Mn 3d": 9, "the rest": 1}, "shares_within_0.3_eV_of_the_conduction_band_bottom_percent": {"Co 3d": 96, "F 2p": 3, "the rest": 1}, "shares_of_the_highest_filled_state_percent": {"Co 3d": 68, "F 2p": 18, "Mn 3d": 12, "the rest": 1}, "shares_of_the_lowest_empty_state_percent": {"Co 3d": 96, "F 2p": 2, "the rest": 1}, "other_spins_edge_below_the_valence_band_top_eV": 0.94, "other_spins_edge_above_the_conduction_band_bottom_eV": 1.62, "top_and_bottom_have_opposite_spins": false}, "structure": {"cell": {"a": 13.656, "b": 5.175, "c": 14.365, "beta": 91.39}, "sites": [["Ba", "8f", 0.1904, 0.4613, 0.1198], ["Co", "4a", 0, 0, 0], ["Mn", "4e", 0, 0.9497, 0.25], ["Al", "8f", 0.1173, 0.5046, 0.3754], ["F", "8f", 0.0043, 0.4073, 0.6581], ["F", "8f", 0.0616, 0.0657, 0.126], ["F", "8f", 0.0799, 0.3222, 0.4756], ["F", "8f", 0.1199, 0.2281, 0.3003], ["F", "8f", 0.1222, 0.207, 0.952], ["F", "8f", 0.1607, 0.2895, 0.7818], ["F", "8f", 0.2418, 0.4507, 0.4139]], "relaxed_in": "r²SCAN+U (U = 2.3 eV on Co and 1.7 eV on Mn)", "starting_structure": "a calculated one from the Materials Project"}, "ground_state": {"method": "r²SCAN+U", "program": "our DFT code", "energy_above_hull_meV_per_atom": 0, "magnetic_order": "ferrimagnetic", "kind_of_order_is_decided_in_this_method": false}, "notes_on_the_results": {"notes": ["The highest energy at which Ba 5p holds most of the states is −10.51 eV, and the next band begins 3.40 eV above that.", "The remaining notes are on the crystal's structure and ground state.", "The magnetic order is undecided, since the lowest states are too close to rank with confidence.", "The electrons with a U may settle in several states, and this is the lowest that a search found in this cell."]}, "run_times": {"this_property": ["Our DFT code, r²SCAN+U single point with density of states, 2 runs (40 atoms, 75 k-points, 576-point k-mesh for the density of states, spin-polarised): 5.1 to 5.2 min each on 16 vCPUs (AMD EPYC).", "Of these, the runs added for the analysis of the shells (methods run: r²SCAN+U) used 81 vCPU-minutes.", "Of these, the runs added for the analysis of the band edges (methods run: r²SCAN+U) used 84 vCPU-minutes.", "A calculation may also rest on runs that weren't added for it."]}}